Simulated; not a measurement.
{"formula": "Au7Sn5", "space_group": "P-1", "property": "Mössbauer parameters", "of": {"nucleus": "197Au"}, "method": {"name": "r²SCAN", "program": "dft", "known_error": "Those of linear gold(I) were 11 to 38% too small, and those of square-planar gold(III) up to 1.9 mm/s off, most of all where the measured one is near zero."}, "notes": ["Spin–orbit coupling is left out, which can move the gradients at and beside Au and Sn. In our tests it moved some heavy elements' by next to nothing, and Bi's in Bi₂Se₃ by over half.", "The line was fitted to shifts from −1.47 to +2.45 mm/s, so one outside that range may be further off."], "caution": "Some of these results are doubtful; see the notes after them.", "structure": {"cell": {"a": 3.957, "b": 6.581, "c": 11.166, "alpha": 73.92, "beta": 82.69, "gamma": 72.4}, "sites": [["Au", "1a", 0, 0, 0], ["Au", "2i", 0.1353, 0.574, 0.7271], ["Au", "2i", 0.1652, 0.1663, 0.5064], ["Au", "2i", 0.1881, 0.7769, 0.2549], ["Sn", "1h", 0.5, 0.5, 0.5], ["Sn", "2i", 0.3599, 0.3285, 0.9587], ["Sn", "2i", 0.4768, 0.8988, 0.7321]], "relaxed_in": "r²SCAN", "starting_structure": "a calculated one from the Alexandria database"}, "values": {"sites": {"Au1": {"isomer_shift_mm_per_s": null, "quadrupole_splitting_mm_per_s": -1.68, "Vzz_1e21_V_per_m2": -14.9, "asymmetry": 0.6, "Vzz_axis": "at 41° to its shortest bond (to Sn)"}, "Au2": {"isomer_shift_mm_per_s": null, "quadrupole_splitting_mm_per_s": -1.53, "Vzz_1e21_V_per_m2": -13.7, "asymmetry": 0.56, "Vzz_axis": "at 19° to its shortest bond (to Sn)"}, "Au3": {"isomer_shift_mm_per_s": null, "quadrupole_splitting_mm_per_s": 1.58, "Vzz_1e21_V_per_m2": 14.8, "asymmetry": 0.21, "Vzz_axis": "along its bonds to Au and Sn"}, "Au4": {"isomer_shift_mm_per_s": null, "quadrupole_splitting_mm_per_s": 1.19, "Vzz_1e21_V_per_m2": 10.5, "asymmetry": 0.68, "Vzz_axis": "towards a neighbouring Sn"}}}, "ground_state": {"method": "r²SCAN", "program": "dft", "energy_above_hull_meV_per_atom": 72, "magnetic_order": "none"}, "notes_on_the_results": {"notes": ["The parameters are for atoms at rest. Velocities are for the γ ray of 77.3 keV. The splitting has the sign of eQVzz, for the ground level's tabulated quadrupole moment Q of +547 mb (Stone, IAEA, INDC(NDS)-0833, 2021). A site's number counts its element's sites in the structure's order.", "At Au1 the isomer shift comes out as +3.54 mm/s.", "At Au1, a coarser mesh of k-points changes the quadrupole splitting by 0.10 mm/s.", "At Au2 the isomer shift comes out as +3.53 mm/s.", "At Au3 the isomer shift comes out as +3.01 mm/s.", "At Au4 the isomer shift comes out as +2.64 mm/s.", "By Löwdin's projections in the DFT code, Au1's d orbitals hold 9.66 electrons, and dxy + dx²−y² − (dxz + dyz)/2 − dz² is +0.03, with z along the axis of Vzz; Au2's d orbitals hold 9.67 electrons, and dxy + dx²−y² − (dxz + dyz)/2 − dz² is +0.03, with z along the axis of Vzz; Au3's d orbitals hold 9.67 electrons, and dxy + dx²−y² − (dxz + dyz)/2 − dz² is −0.02, with z along the axis of Vzz. These counts move charge from anions to cations, so they compare only between sites with like neighbours, and to about 0.03 electron. A positive imbalance makes Vzz more positive, but uneven p orbitals, which aren't counted, often outweigh it.", "The isomer shift is against a source in Pt, from the density at the nucleus by a straight line that is fitted to the measured shifts of 12 sites. It misses those by nearly a fifth of their range, so the shift isn't given as a value."]}, "run_times": {"this_property": ["r²SCAN single point with electric field gradients (12 atoms, 800 k-points): 1.8 min on 16 vCPUs (Intel Xeon).", "r²SCAN single point with electric field gradients on a coarser k-mesh as a check (12 atoms, 416 k-points): 87 s on 16 vCPUs (Intel Xeon).", "r²SCAN single point (12 atoms, 384 k-points): 24 s on 16 vCPUs (AMD EPYC).", "Together these used 58 vCPU-minutes."]}}